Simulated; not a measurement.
{"formula": "MgMo2O7", "space_group": "P2_1/c", "property": "spin–orbit splittings at the band edges", "method": {"name": "r²SCAN with spin–orbit coupling", "program": "dft", "known_error": "In our tests on 11 semiconductors with no atom heavier than tellurium, r²SCAN's split-off energies were typically 5% under the measured ones (in Carrier and Wei, arXiv:cond-mat/0403409), while its gaps are usually too narrow, and its spin splittings have had only one test against measurement (Sakano et al., arXiv:1205.3005)."}, "notes": ["The bands, and so the gap, were made self-consistent with spin–orbit coupling, with no atom moved.", "The crystal has an inversion, which with time reversal keeps every level twofold, so no band's spins are split.", "Coordinates of k are in the reciprocal axes of the conventional cell.", "The remaining notes are on the crystal's structure and ground state.", "In a wide-gap oxide of Ti, V, Nb, Ta, Mo or W, the gap in r²SCAN is typically 0 to 15% below the measured edge of absorption, by our tests."], "structure": {"cell": {"a": 8.139, "b": 5.707, "c": 15.036, "beta": 114.98}, "sites": [["Mg", "4e", 0.0145, 0.1273, 0.4101], ["Mo", "4e", 0.2468, 0.6262, 0.3633], ["Mo", "4e", 0.2915, 0.134, 0.1276], ["O", "4e", 0.1103, 0.6134, 0.2388], ["O", "4e", 0.1391, 0.1342, 0.565], ["O", "4e", 0.1769, 0.6303, 0.5966], ["O", "4e", 0.1945, 0.1085, 0.9217], ["O", "4e", 0.1975, 0.619, 0.9089], ["O", "4e", 0.3533, 0.1753, 0.2495], ["O", "4e", 0.4928, 0.6274, 0.3908]], "relaxed_in": "r²SCAN", "starting_structure": "a measured one from the Crystallography Open Database"}, "values": {"r²SCAN_gap_without_the_coupling_eV": 4.05, "r²SCAN_gap_with_the_coupling_eV": 4.05, "valence_top_at": "near k = (0, 0.31, 0)", "conduction_bottom_at": "near k = (0.5, 0.29, 0)", "valence_spin_splitting_meV": 0, "valence_spin_splitting_coefficient_α_eV_Å": 0, "conduction_spin_splitting_meV": 0, "conduction_spin_splitting_coefficient_α_eV_Å": 0}, "ground_state": {"method": "r²SCAN", "program": "dft", "energy_above_hull_meV_per_atom": 6, "magnetic_order": "none"}, "notes_on_the_results": {"notes": ["Without the coupling, neither edge is a threefold level that lies clear of the other bands, so no split-off energy is given."]}, "run_times": {"this_property": ["r²SCAN+SOC single point with band energies (40 atoms, 18 k-points, with a search for the band edges): 51 min on 16 vCPUs (AMD EPYC)."]}}